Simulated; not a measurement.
{"formula": "K2ScNp3O12", "space_group": "C2/m", "property": "magnetic ground state among collinear orders", "method": {"name": "r²SCAN+U (U = 1 eV on Np)", "program": "dft", "known_error": "Our tests don't give its error for the magnetic order of a compound of Np or Pu, and it can choose the wrong order, or give one to a crystal that really has none."}, "notes": ["The moments are spins alone, and a site's is that within a sphere whose radius is about 0.4 of its atom's shortest bond.", "A label such as Np2 counts that element's sites, in the structure's order.", "The values with spin–orbit coupling rest on a further run, with no atom moved and the spins started along c. All the others leave it out. A small change in an actinide's spin doesn't show that the coupling matters little.", "The moments on neptunium are the spins alone, without the orbital moment, which opposes the spin and is usually as large or larger. The real moments on neptunium, and their order, may be quite different, or they may vanish.", "With spin–orbit coupling a gap in r²SCAN+U is usually too narrow, so it needn't be nearer the real one than the gap without.", "With a U, an order of the f orbitals can distort a crystal far more than it really does."], "caution": "Some of these results are doubtful; see the notes after them.", "values": {"magnetic_order": "antiferromagnetic", "kind_of_order_is_decided_in_this_method": true, "net_moment_μB_per_formula_unit": 0.0, "site_moments_μB": {"Np2": [0.96, -0.96], "O4": [0.05, -0.05]}, "with_spin_orbit": {"sizes_of_spin_moments_μB": {"Np": {"from": 0.0, "to": 0.89}}}, "without_it_on_the_same_k_points": {"sizes_of_spin_moments_μB": {"Np": {"from": 0.0, "to": 0.96}}}, "list_of_orders": [{"order": "spins opposed in all of the Np2–Np2 pairs at 3.93 Å, none at 6.37 Å and all at 6.86 Å", "energy_meV_per_magnetic_atom": -5.9}, {"order": "the ground state's order (spins opposed in all of the Np2–Np2 pairs at 3.93 Å, all at 6.37 Å and all at 6.86 Å)", "energy_meV_per_magnetic_atom": -5.8}, {"order": "spins opposed in all of the Np2–Np2 pairs at 3.93 Å, none at 6.37 Å and none at 6.86 Å", "energy_meV_per_magnetic_atom": -5.7}, {"order": "spins opposed in all of the Np2–Np2 pairs at 3.93 Å, all at 6.37 Å and none at 6.86 Å", "energy_meV_per_magnetic_atom": -5.6}, {"order": "parallel spins", "energy_meV_per_magnetic_atom": 0}]}, "structure": {"cell": {"a": 12.749, "b": 7.864, "c": 7.565, "beta": 121.8}, "sites": [["K", "4i", 0.3507, 0, 0.6755], ["Sc", "2a", 0, 0, 0], ["Np", "2c", 0, 0, 0.5], ["Np", "4e", 0.25, 0.25, 0], ["O", "4i", 0.0623, 0, 0.3175], ["O", "4i", 0.3202, 0, 0.0574], ["O", "8j", 0.1275, 0.183, 0.6752], ["O", "8j", 0.1282, 0.1926, 0.0655]], "relaxed_in": "r²SCAN+U (U = 1 eV on Np)", "starting_structure": "a calculated one from the Alexandria database"}, "ground_state": {"method": "r²SCAN+U", "program": "dft", "energy_above_hull_meV_per_atom": 92}, "notes_on_the_results": {"notes": ["By their coarse meshes of k-points, the list's energies can be several meV off.", "The crystal's relaxation began in space group R-3m with 18 atoms in the primitive cell, and didn't keep that symmetry.", "Spins are opposed in all of the Np2–Np2 pairs at 3.93 Å. The spins form alternating (110) layers, 3.2 Å apart.", "This is the lowest state found from nine collinear starts. The list's distances and energies, per magnetic atom, are from rougher runs with fewer k-points, on the structure relaxed from parallel spins. With the full k-points, and relaxed only where that promised a gain, this state lies 5.9 meV per magnetic atom below parallel spins. Relaxing this order promised next to no gain, so its structure is the one to which the parallel start relaxed. The order that is lowest in the list has no final run to set against this one, so the pattern of the opposed spins is in doubt. The list leaves out further states, from −0.3 up. The atoms that count as magnetic here are 2/3 of the Np.", "The electrons with a U may settle in several states, and this is the lowest that a search found in this cell. The orbitals with a U have less symmetry than the starting structure, and the atoms were free to follow. A run that starts from free atoms' orbitals, with high parallel spins, ends instead in a metal. That lies 16 meV per atom above the lowest state that a search of the orbitals finds, with both on a starting guess that a learned potential had relaxed and DFT hadn't."]}}